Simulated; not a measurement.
{"formula": "VIr4Ga3", "space_group": "I4/mmm", "property": "magnetic moments under pressure", "method": {"name": "r²SCAN, from cells of slightly less and more volume with the shape and atoms relaxed, at 0 K", "program": "dft", "known_error": "In our tests of r²SCAN on three strongly magnetic metals, the net moment's fall with pressure was within 12% of the measured one in two of them, but three times too small in YFe₂, and in 29 crystals whose d ln m/d ln V was 1 or more, another meta-GGA found no magnetic order in half, and typically differed by a factor of two in the rest."}, "notes": ["The values leave out spin–orbit coupling."], "caution": "The crystal's structure or ground state is in some doubt; see the notes after the results.", "values": {"log_moment_slope_with_log_volume": null, "hydrostatic_bulk_modulus_GPa": 253}, "structure": {"cell": {"a": 4.024, "c": 13.728}, "sites": [["V", "2a", 0, 0, 0], ["Ir", "8g", 0, 0.5, 0.1228], ["Ga", "2b", 0, 0, 0.5], ["Ga", "4e", 0, 0, 0.2522]], "relaxed_in": "r²SCAN", "starting_structure": "a calculated one from the Alexandria database"}, "ground_state": {"method": "r²SCAN", "program": "dft", "energy_above_hull_meV_per_atom": 52, "magnetic_order": "ferromagnetic", "kind_of_order_is_decided_in_this_method": false}, "notes_on_the_results": {"notes": ["With 2% less and more volume (steps of 0.02 in ln V), and the shape and atoms relaxed, in the same magnetic order, the pressure changes by +5.32 and −4.82 GPa, which is a bulk modulus of 253 GPa. Each 1% of volume changes a by 0.31% and c by 0.38%.", "The moments are too weak for a slope, at 0.040 μB per atom. From the squeezed cell to the stretched one, the integral of the spin density's size is 0.040, 0.040 and 0.040 μB per atom.", "The remaining notes are on the crystal's structure and ground state.", "The magnetic order is undecided, since the lowest states are too close to rank with confidence. DFT often gives a metal weak moments that the real one lacks, so this one's may not be real.", "Spin–orbit coupling takes the ground state's largest spin moment from 0.35 to 0.24 μB."]}, "run_times": {"this_property": ["r²SCAN relaxation in a fixed cell, 7 runs (8 atoms, 800 k-points, spin-polarised): from 9 s (1 step) to 34 s (3 steps) on 16 vCPUs, summing to 2.1 min."]}}